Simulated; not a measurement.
{"formula": "C8H9BrO2", "space_group": "Pnma", "property": "relaxed structure and formation energy", "method": {"name": "r²SCAN+rVV10", "program": "dft", "known_error": "On molecular and organic crystals with hydrogen in our tests, none with a Hubbard U, it put 14 formation energies 0.1 eV per atom below their measured enthalpies, and made volumes 5% too small, on average. Its competing phases and elements may have used any of our builds. Put on one zero, their energies agreed within 0.13 meV per atom in nine of ten, but about one magnetic run in fifty ended in another state."}, "notes": ["The hull is built from a list of measured and predicted phases of these elements, in the same method. Most of those were relaxed by a learned potential and then loosely by DFT, which in a few left the potential's cell as it was.", "The formation energy leaves out zero-point energy, which matters with so much hydrogen.", "The cohesive energy is relative to free atoms, and not to free molecules.", "An organic compound can lie far above the hull and still keep, since its bonds change only over high barriers.", "The groups are judged by their atoms' distances, and leave out bonds to metals.", "A label such as C1 counts that element's sites, in the structure's order.", "The formation energy is relative to graphite, H₂ molecules, O₂ molecules and solid Br₂.", "Our list of phases has no other structure of this formula, so none was compared.", "In a crystal of molecules, the gap in r²SCAN+rVV10 was typically 35 to 45% narrower than by G₀W₀ in our tests."], "values": {"formation_energy_eV_per_atom": -0.196, "energy_above_hull_meV_per_atom": 241, "cohesive_energy_eV_per_atom": 4.69, "band_gap_eV": 3.73, "gap_is_direct": false, "least_direct_gap_eV": 3.95, "density_g_per_cm3": 1.85, "volume_Å3_per_atom": 9.75, "magnetic_order": "none", "covalent_groups_of_non_metals_per_formula_unit": {"C8H9BrO2": 1}, "dimensions_of_bonding": 0, "is_polar": false, "nearest_neighbours_Å": {"C–H": 1.08, "C–O": 1.35, "C–C": 1.38, "C–Br": 1.91}, "neighbours": {"C1": "2 C at 1.38 Å (123° apart) and 1 Br at 1.91 Å", "C2 and C3": "1 H at 1.08 Å and 2 C at 1.38 to 1.40 Å (C–C–C 118°)", "C4": "1 O at 1.35 Å and 2 C at 1.40 Å", "C5": "3 H at 1.09 Å and 1 O at 1.43 Å", "H1, H2, H3, H4 and H5": "1 C at 1.08 to 1.09 Å", "O": "2 C at 1.35 and 1.43 Å (118° apart)", "Br": "1 C at 1.91 Å"}, "lowest_mixture_of_other_formulas": [{"formula": "C", "share_of_atoms": 0.35}, {"formula": "(H3O)Br·2H2O", "space_group": "Cc", "share_of_atoms": 0.275, "formation_energy_eV_per_atom": -0.978, "structure_is_from": "the Materials Project"}, {"formula": "CH4", "space_group": "I-43m", "share_of_atoms": 0.25, "formation_energy_eV_per_atom": -0.258, "structure_is_from": "the Materials Project"}, {"formula": "(H3O)Br", "space_group": "R3m", "share_of_atoms": 0.125, "formation_energy_eV_per_atom": -0.827, "structure_is_from": "the Materials Project"}], "energy_above_that_mixture_meV_per_atom": 241}, "structure": {"cell": {"a": 11.79, "b": 13.254, "c": 4.992}, "sites": [["C", "4c", 0.0651, 0.25, 0.1134], ["C", "4c", 0.4041, 0.25, 0.7915], ["C", "8d", 0.0266, 0.1583, 0.0181], ["C", "8d", 0.0545, 0.6596, 0.1862], ["C", "8d", 0.1704, 0.5615, 0.4796], ["H", "4c", 0.3435, 0.25, 0.954], ["H", "8d", 0.056, 0.0867, 0.0958], ["H", "8d", 0.1373, 0.5944, 0.6643], ["H", "8d", 0.1865, 0.0186, 0.5084], ["H", "8d", 0.249, 0.5998, 0.4225], ["O", "8d", 0.0885, 0.5672, 0.2701], ["Br", "4c", 0.1784, 0.25, 0.3869]], "relaxed_in": "r²SCAN+rVV10", "before_relaxation": {"source": "a measured one from the Crystallography Open Database", "space_group": "Pnma", "cell": {"a": 11.918, "b": 13.355, "c": 5.126}, "sites": [["C", "4c", 0.0626, 0.25, 0.1122], ["C", "4c", 0.4032, 0.25, 0.7823], ["C", "8d", 0.0246, 0.1587, 0.0187], ["C", "8d", 0.0558, 0.6601, 0.1798], ["C", "8d", 0.1691, 0.5621, 0.4697], ["H", "4c", 0.357, 0.25, 0.914], ["H", "8d", 0.0508, 0.0935, 0.094], ["H", "8d", 0.14, 0.5906, 0.628], ["H", "8d", 0.1797, 0.0038, 0.504], ["H", "8d", 0.2402, 0.5928, 0.426], ["O", "8d", 0.0897, 0.5677, 0.2615], ["Br", "4c", 0.1743, 0.25, 0.3784]]}}, "measured": ["Measured at 100 K: a = 11.918 Å, b = 13.355 Å and c = 5.126 Å (Personal communication to COD, 2020; COD 3500103). The relaxed volume is 4.4% smaller. In the measured cell, the relaxed fractional coordinates put every atom but H within 0.07 Å of its measured place, and every H within 0.27 Å. A measured place of H is often rough, above all where it was found with X-rays, which hardly see H and put it too near the atom that it is bonded to."], "notes_on_the_results": {"notes": ["DFT reaches this structure both by itself and after a learned potential has taken the relaxation's first steps. No distortion of lower symmetry was looked for, except any that an order of spins or orbitals brings, so the crystal may be unstable against one.", "The strongest bonds, judged by their lengths, form separate C₈H₉O₂Br groups, and the shortest contact between those is H–O at 2.25 Å. Between atoms other than H it is C–O at 3.32 Å.", "No moments survive from a start with parallel spins.", "The band gap is indirect, from Γ to the zone-boundary point k = (0, 0.5, 0.5). The least direct gap lies at Γ. Here k is in the reciprocal axes of the conventional cell."]}, "run_times": {"relaxation_and_ground_state": ["The learned potential PET-MAD, first guess at the structure, which DFT may not use (80 atoms): 47 s on 4 vCPUs (AMD EPYC).", "r²SCAN+rVV10 single point, 2 runs (80 atoms, 12 k-points, spin-polarised): 18 to 30 s each on 16 vCPUs.", "r²SCAN+rVV10 relaxation, 4 runs (80 atoms): from 14 s (8 k-points, 7 steps) to 57 s (12 k-points, 14 steps) on 16 vCPUs, summing to 2.0 min.", "r²SCAN+rVV10 single point with band energies, 2 runs (80 atoms, 12 k-points): 16 s (bands at 37 k-points) and 16 s (bands at 8 k-points) on 16 vCPUs (AMD EPYC).", "Together these used 57 vCPU-minutes."]}}